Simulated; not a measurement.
{"formula": "Sc5NiRu4", "space_group": "P4/mmm", "property": "Mössbauer parameters", "of": {"nucleus": "99Ru"}, "method": {"name": "r²SCAN", "program": "dft", "known_error": "In our tests its isomer shifts missed 11 measured ones by 0.06 mm/s on average, of a range of 1.9."}, "notes": ["The parameters are for atoms at rest. Velocities are for the γ ray of 89.4 keV. The coupling is eQVzz, for the excited level's tabulated quadrupole moment Q of +231 mb (Stone, IAEA, INDC(NDS)-0833, 2021). A site's number counts its element's sites in the structure's order.", "The isomer shift is against Ru metal, from the density at the nucleus by a straight line that is fitted to the measured shifts of 11 sites. Four of those are complex ions, which we calculated in salts of our own choice. We haven't compared this nucleus's calculated couplings with measured ones."], "caution": "Some of these results are doubtful; see the notes after them.", "structure": {"cell": {"a": 3.197, "c": 15.791}, "sites": [["Sc", "1a", 0, 0, 0], ["Sc", "2g", 0, 0, 0.201], ["Sc", "2g", 0, 0, 0.4001], ["Ni", "1d", 0.5, 0.5, 0.5], ["Ru", "2h", 0.5, 0.5, 0.1015], ["Ru", "2h", 0.5, 0.5, 0.3058]], "relaxed_in": "r²SCAN", "starting_structure": "a calculated one from the Open Quantum Materials Database"}, "values": {"sites": {"Ru1": {"isomer_shift_mm_per_s": -0.12, "quadrupole_coupling_mm_per_s": -0.02}, "Ru2": {"isomer_shift_mm_per_s": -0.09, "quadrupole_coupling_mm_per_s": 0.11, "Vzz_1e21_V_per_m2": 1.43, "asymmetry": 0, "Vzz_axis": "along c"}}, "mean_isomer_shift_mm_per_s": -0.11}, "ground_state": {"method": "r²SCAN", "program": "dft", "energy_above_hull_meV_per_atom": 7, "magnetic_order": "none"}, "notes_on_the_results": {"notes": ["At Ru1, a coarser mesh of k-points changes the quadrupole coupling by 0.01 mm/s.", "So its gradient, in 10²¹ V/m², isn't given as a value: Vzz = −0.29 along c and η = 0.", "By Löwdin's projections, Ru1's d orbitals hold 7.63 electrons, and dxy + dx²−y² − (dxz + dyz)/2 − dz² is −0.01, with z along the axis of Vzz; Ru2's d orbitals hold 7.62 electrons, and dxy + dx²−y² − (dxz + dyz)/2 − dz² is 0.00, with z along the axis of Vzz. These counts move charge from anions to cations, so they compare only between sites with like neighbours, and to about 0.03 electron. A positive imbalance makes Vzz more positive, but uneven p orbitals, which aren't counted, often outweigh it."]}, "run_times": {"this_property": ["r²SCAN single point with electric field gradients (10 atoms, 2,592 k-points): 15 s on 16 vCPUs (AMD EPYC).", "r²SCAN single point with electric field gradients (10 atoms, 1,176 k-points): 36 s on 4 vCPUs (AMD EPYC).", "r²SCAN single point (10 atoms, 512 k-points): 35 s on 4 vCPUs (AMD EPYC).", "Together these used 8.7 vCPU-minutes."]}}